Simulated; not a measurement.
{"material": "Ta(110) on WO₃(001) (monoclinic tungsten trioxide structure)", "family": "metal films on ceramics with which they would react", "design": {"metal": "Ta(110)", "substrate": "WO3(001)"}, "interface": "Ta(110) on WO₃(001) (monoclinic tungsten trioxide structure)", "metal_structure": "bcc", "model": "A clean film on a clean face, at 0 K. It is strained to a common cell with at least six of its atoms to a layer, and never to a smaller one or a multiple of that, even where the two lattices match, so it usually meets the face at many different sites. The work of adhesion is the work to part them, or twice the metal's surface energy if that is less. The contact angle follows from it by the Young–Dupré equation.", "method": "r²SCAN+rVV10 with PAW at 450 eV, in the DFT code. The learned potential PET-MAD searched for the face's reconstruction and the film's placing, and DFT relaxed the lowest that it found, with the ceramic's lower half held and the film's outer layers rigid. There is no dipole correction. Each material's crystal and surface energy, and an insulator's band edges, were calculated once beforehand, and aren't among this design's timed runs.", "check_against_measurements": {"summary": "This method failed its check. On 45 pairs that would react, changes in the work of adhesion were 1.3 J/m² from those of liquid drops, mostly read at second hand, where 0.45 was allowed and predicting none gives 0.94. Under half of the large changes had the right sign. The drops' works were divided by 0.78, for temperature. A real drop lies on the products of its reaction, while this film lies on the unreacted crystal. The angle was not scored, and the height and any barrier are unchecked.", "properties": {}}, "warnings": ["A barrier below about 1 eV may be no barrier at all, since r²SCAN's Fermi level stops near its own conduction edge, which lies up to 0.8 eV below HSE06's.", "There is no Hubbard U, and no spin unless the metal is a magnet, so electrons that pass to the oxide's cations are poorly described."], "work_of_adhesion_J_per_m2": 2.79, "work_to_part_J_per_m2": 2.79, "work_to_part_before_sides_relax_J_per_m2": 5.93, "work_to_part_by_PET_MAD_J_per_m2": 2.47, "given_back_as_sides_relax_J_per_m2": {"film": 0.23, "ceramic": 2.9}, "contact_angle_degrees": 91, "metal_surface_energy_J_per_m2": 2.86, "ceramic_surface_energy_mean_of_both_faces_J_per_m2": 0.64, "first_layer_above_highest_ceramic_atom_angstrom": 0.98, "first_layer_to_nearest_ceramic_atom": {"Ta–O": {"least_angstrom": 2.03, "mean_angstrom": 2.09, "film_atoms": 14, "film_atoms_near_the_least": 14, "near_means_within_angstrom": 0.35}, "Ta–W": {"least_angstrom": 2.93, "mean_angstrom": 3.25, "film_atoms": 14, "film_atoms_near_the_least": 6, "near_means_within_angstrom": 0.35}}, "in_the_top_angstrom_of_a_cell_of_the_bare_face": "2 O", "area_angstrom2": 108.2, "film_principal_strains": [0.0435, -0.0358], "angle_as_laid_between_film_shortest_in_plane_bond_and_face_shortest_repeat_degrees": 22.2, "k_mesh": [4, 2, 1], "electron_barrier_with_HSE06_edges_eV": 0.03, "ceramic_HSE06_gap_on_its_mesh_eV": 3.1, "barrier_range_over_the_middle_atoms_eV": 1.16, "barrier_definition": "The bulk's HSE06 conduction edge, lined up on the electrostatic potential at the slab's middle atoms, less the slab's r²SCAN+rVV10 Fermi level. The range is the span of those atoms' line-ups. That span is between single sites of a thin, relaxed slab, and isn't the mean's error. In 173 test designs the innermost atoms alone moved the mean by at most about 0.25 eV.", "bulk_HSE06_and_r2SCAN_edges_seconds_on_16_CPUs": 1172, "crystals": ["WO₃ is indexed in P21/c, with a = 7.277 Å, b = 7.432 Å, c = 10.402 Å, β = 132.9°, as DFT relaxed it. It started from the Crystallography Open Database's entry 2106382, which PET-MAD relaxed first."], "structure_relaxed_by_PET_MAD": {"cell_angstrom": [[7.277, 0.0, 0.0], [0.0, 14.865, 0.0], [0.0, 0.0, 34.575]], "elements": ["O", "O", "O", "O", "O", "O", "O", "O", "O", "O", "W", "W", "W", "W", "O", "O", "O", "O", "W", "W", "W", "W", "O", "O", "O", "O", "O", "O", "O", "O", "O", "O", "O", "O", "O", "O", "O", "O", "O", "O", "O", "O", "W", "W", "W", "W", "O", "O", "O", "O", "W", "W", "W", "W", "O", "O", "O", "O", "O", "O", "O", "O", "O", "O", "O", "O", "O", "O", "O", "O", "O", "O", "O", "O", "W", "W", "W", "W", "O", "O", "O", "O", "W", "W", "W", "W", "O", "O", "O", "O", "O", "O", "O", "O", "O", "O", "O", "O", "O", "O", "O", "O", "O", "O", "O", "O", "W", "W", "W", "W", "O", "O", "O", "O", "W", "W", "W", "W", "O", "O", "O", "O", "O", "O", "O", "O", "O", "O", "Ta", "Ta", "Ta", "Ta", "Ta", "Ta", "Ta", "Ta", "Ta", "Ta", "Ta", "Ta", "Ta", "Ta", "Ta", "Ta", "Ta", "Ta", "Ta", "Ta", "Ta", "Ta", "Ta", "Ta", "Ta", "Ta", "Ta", "Ta", "Ta", "Ta", "Ta", "Ta", "Ta", "Ta", "Ta", "Ta", "Ta", "Ta", "Ta", "Ta", "Ta", "Ta", "Ta", "Ta", "Ta", "Ta", "Ta", "Ta", "Ta", "Ta", "Ta", "Ta", "Ta", "Ta", "Ta", "Ta"], "positions_angstrom": [[2.496, 3.862, 5.516], [2.496, 11.294, 5.516], [5.544, 0.292, 5.5], [5.544, 7.724, 5.5], [6.014, 5.604, 7.262], [6.014, 13.036, 7.262], [0.443, 0.199, 7.166], [0.443, 7.631, 7.166], [0.349, 3.53, 7.195], [0.349, 10.962, 7.195], [5.916, 3.893, 7.898], [5.916, 11.325, 7.898], [2.147, 7.356, 7.901], [2.147, 14.789, 7.901], [2.436, 1.771, 7.266], [2.436, 9.203, 7.266], [1.993, 5.554, 7.687], [1.993, 12.986, 7.687], [2.249, 3.606, 7.164], [2.249, 11.038, 7.164], [5.81, 0.164, 7.158], [5.81, 7.596, 7.158], [4.001, 7.247, 7.718], [4.001, 14.679, 7.718], [4.058, 3.915, 7.767], [4.058, 11.347, 7.767], [5.695, 1.956, 7.661], [5.695, 9.389, 7.661], [6.216, 4.09, 9.584], [6.216, 11.522, 9.584], [1.895, 0.189, 9.588], [1.895, 7.621, 9.588], [6.154, 7.292, 9.467], [6.154, 14.724, 9.467], [1.942, 3.378, 9.484], [1.942, 10.81, 9.484], [2.492, 5.518, 11.187], [2.492, 12.951, 11.187], [4.108, 3.466, 11.165], [4.108, 10.898, 11.165], [4.07, 0.284, 11.188], [4.07, 7.716, 11.188], [2.287, 7.246, 11.736], [2.287, 14.679, 11.736], [5.888, 3.876, 11.767], [5.888, 11.308, 11.767], [6.212, 1.935, 11.24], [6.212, 9.367, 11.24], [5.605, 5.664, 11.728], [5.605, 13.096, 11.728], [5.929, 0.155, 11.164], [5.929, 7.587, 11.164], [2.243, 3.537, 11.184], [2.243, 10.969, 11.184], [0.48, 4.001, 11.773], [0.48, 11.433, 11.773], [0.415, 7.172, 11.783], [0.415, 14.605, 11.783], [2.046, 1.812, 11.741], [2.046, 9.245, 11.741], [2.609, 7.055, 13.41], [2.609, 14.488, 13.41], [5.633, 3.508, 13.427], [5.633, 10.941, 13.427], [2.61, 3.924, 13.506], [2.61, 11.356, 13.506], [5.634, 0.377, 13.523], [5.634, 7.81, 13.523], [6.157, 5.59, 15.052], [6.142, 13.012, 15.021], [0.57, 0.174, 15.176], [0.549, 7.628, 15.083], [0.494, 3.431, 15.084], [0.498, 10.865, 15.048], [5.975, 3.834, 15.416], [5.98, 11.263, 15.394], [2.344, 7.283, 15.488], [2.344, 14.725, 15.791], [2.606, 1.747, 15.232], [2.631, 9.198, 15.14], [2.076, 5.488, 15.645], [2.076, 12.91, 15.771], [2.358, 3.556, 15.172], [2.358, 11.014, 15.166], [5.979, 0.141, 15.181], [5.958, 7.574, 15.191], [4.198, 7.142, 15.76], [4.187, 14.584, 15.757], [4.141, 3.896, 15.756], [4.147, 11.32, 15.759], [5.816, 1.882, 15.73], [5.823, 9.308, 15.763], [6.332, 4.1, 17.279], [6.403, 11.505, 17.25], [2.134, 0.236, 17.512], [2.059, 7.661, 17.312], [6.468, 6.998, 17.396], [6.349, 14.38, 17.282], [1.938, 3.322, 17.405], [1.861, 10.556, 17.382], [2.094, 5.565, 18.971], [2.375, 12.906, 18.868], [4.139, 3.871, 18.93], [4.214, 11.056, 18.66], [4.213, -0.037, 19.161], [4.192, 7.39, 18.888], [2.339, 7.41, 19.132], [2.355, 14.718, 19.647], [5.961, 3.674, 19.003], [6.06, 11.121, 18.985], [5.98, 1.839, 18.618], [6.161, 9.267, 18.902], [6.126, 5.509, 19.87], [5.937, 12.97, 19.754], [5.999, -0.006, 18.92], [6.037, 7.398, 19.053], [2.266, 3.687, 19.089], [2.389, 11.087, 18.969], [0.448, 3.445, 19.878], [0.578, 11.14, 19.912], [0.517, 7.489, 20.102], [0.393, 15.044, 19.798], [2.564, 1.883, 19.849], [2.56, 9.333, 20.061], [2.828, 6.892, 21.033], [1.641, 13.425, 21.026], [5.508, 2.828, 20.928], [5.298, 10.797, 20.895], [11.954, 4.168, 22.212], [9.452, 5.281, 22.11], [6.815, 6.321, 21.756], [11.664, 7.36, 22.259], [8.864, 8.43, 21.903], [6.223, 9.485, 22.128], [10.799, 10.475, 21.975], [8.34, 11.678, 21.907], [5.691, 12.698, 21.818], [10.539, 13.732, 22.225], [7.76, 14.868, 21.939], [5.196, 15.971, 22.058], [9.849, 16.835, 21.879], [7.411, 3.152, 21.939], [4.946, 2.57, 24.372], [9.618, 3.642, 24.367], [7.042, 4.731, 24.308], [11.699, 5.783, 24.445], [9.115, 6.841, 24.378], [6.529, 7.88, 24.382], [11.198, 9.006, 24.363], [8.559, 10.002, 24.322], [6.01, 11.096, 24.354], [10.645, 12.101, 24.386], [8.053, 13.204, 24.389], [5.476, 14.271, 24.346], [10.122, 15.324, 24.396], [7.542, 16.412, 24.368], [11.958, 4.181, 26.745], [9.359, 5.243, 26.745], [6.76, 6.305, 26.745], [11.438, 7.367, 26.745], [8.839, 8.428, 26.745], [6.24, 9.49, 26.745], [10.918, 10.552, 26.745], [8.319, 11.614, 26.745], [5.72, 12.675, 26.745], [10.398, 13.737, 26.745], [7.799, 14.799, 26.745], [5.201, 15.861, 26.745], [9.878, 16.922, 26.745], [7.28, 3.12, 26.745], [4.941, 2.589, 29.075], [9.619, 3.65, 29.075], [7.02, 4.712, 29.075], [11.698, 5.774, 29.075], [9.099, 6.836, 29.075], [6.5, 7.898, 29.075], [11.178, 8.959, 29.075], [8.579, 10.021, 29.075], [5.98, 11.083, 29.075], [10.658, 12.144, 29.075], [8.059, 13.206, 29.075], [5.46, 14.268, 29.075], [10.138, 15.33, 29.075], [7.54, 16.392, 29.075]]}, "structure_relaxed_by_DFT": {"cell_angstrom": [[7.277, 0.0, 0.0], [0.0, 14.865, 0.0], [0.0, 0.0, 34.575]], "elements": ["O", "O", "O", "O", "O", "O", "O", "O", "O", "O", "W", "W", "W", "W", "O", "O", "O", "O", "W", "W", "W", "W", "O", "O", "O", "O", "O", "O", "O", "O", "O", "O", "O", "O", "O", "O", "O", "O", "O", "O", "O", "O", "W", "W", "W", "W", "O", "O", "O", "O", "W", "W", "W", "W", "O", "O", "O", "O", "O", "O", "O", "O", "O", "O", "O", "O", "O", "O", "O", "O", "O", "O", "O", "O", "W", "W", "W", "W", "O", "O", "O", "O", "W", "W", "W", "W", "O", "O", "O", "O", "O", "O", "O", "O", "O", "O", "O", "O", "O", "O", "O", "O", "O", "O", "O", "O", "W", "W", "W", "W", "O", "O", "O", "O", "W", "W", "W", "W", "O", "O", "O", "O", "O", "O", "O", "O", "O", "O", "Ta", "Ta", "Ta", "Ta", "Ta", "Ta", "Ta", "Ta", "Ta", "Ta", "Ta", "Ta", "Ta", "Ta", "Ta", "Ta", "Ta", "Ta", "Ta", "Ta", "Ta", "Ta", "Ta", "Ta", "Ta", "Ta", "Ta", "Ta", "Ta", "Ta", "Ta", "Ta", "Ta", "Ta", "Ta", "Ta", "Ta", "Ta", "Ta", "Ta", "Ta", "Ta", "Ta", "Ta", "Ta", "Ta", "Ta", "Ta", "Ta", "Ta", "Ta", "Ta", "Ta", "Ta", "Ta", "Ta"], "positions_angstrom": [[2.496, 3.862, 5.516], [2.496, 11.294, 5.516], [5.544, 0.292, 5.5], [5.544, 7.724, 5.5], [6.014, 5.604, 7.262], [6.014, 13.036, 7.262], [0.443, 0.199, 7.166], [0.443, 7.631, 7.166], [0.349, 3.53, 7.195], [0.349, 10.962, 7.195], [5.916, 3.893, 7.898], [5.916, 11.325, 7.898], [2.147, 7.356, 7.901], [2.147, 14.789, 7.901], [2.436, 1.771, 7.266], [2.436, 9.203, 7.266], [1.993, 5.554, 7.687], [1.993, 12.986, 7.687], [2.249, 3.606, 7.164], [2.249, 11.038, 7.164], [5.81, 0.164, 7.158], [5.81, 7.596, 7.158], [4.001, 7.247, 7.718], [4.001, 14.679, 7.718], [4.058, 3.915, 7.767], [4.058, 11.347, 7.767], [5.695, 1.956, 7.661], [5.695, 9.389, 7.661], [6.216, 4.09, 9.584], [6.216, 11.522, 9.584], [1.895, 0.189, 9.588], [1.895, 7.621, 9.588], [6.154, 7.292, 9.467], [6.154, 14.724, 9.467], [1.942, 3.378, 9.484], [1.942, 10.81, 9.484], [2.492, 5.518, 11.187], [2.492, 12.951, 11.187], [4.108, 3.466, 11.165], [4.108, 10.898, 11.165], [4.07, 0.284, 11.188], [4.07, 7.716, 11.188], [2.287, 7.246, 11.736], [2.287, 14.679, 11.736], [5.888, 3.876, 11.767], [5.888, 11.308, 11.767], [6.212, 1.935, 11.24], [6.212, 9.367, 11.24], [5.605, 5.664, 11.728], [5.605, 13.096, 11.728], [5.929, 0.155, 11.164], [5.929, 7.587, 11.164], [2.243, 3.537, 11.184], [2.243, 10.969, 11.184], [0.48, 4.001, 11.773], [0.48, 11.433, 11.773], [0.415, 7.172, 11.783], [0.415, 14.605, 11.783], [2.046, 1.812, 11.741], [2.046, 9.245, 11.741], [2.609, 7.055, 13.41], [2.609, 14.488, 13.41], [5.633, 3.508, 13.427], [5.633, 10.941, 13.427], [2.61, 3.924, 13.506], [2.61, 11.356, 13.506], [5.634, 0.377, 13.523], [5.634, 7.81, 13.523], [6.189, 5.591, 15.052], [6.174, 13.0, 15.022], [0.57, 0.219, 15.151], [0.547, 7.677, 15.077], [0.505, 3.418, 15.084], [0.504, 10.85, 15.049], [6.005, 3.802, 15.443], [5.991, 11.232, 15.429], [2.332, 7.328, 15.492], [2.327, 14.771, 15.773], [2.641, 1.768, 15.235], [2.659, 9.208, 15.155], [2.053, 5.513, 15.636], [2.06, 12.93, 15.752], [2.389, 3.597, 15.18], [2.367, 11.058, 15.177], [5.966, 0.108, 15.181], [5.947, 7.537, 15.188], [4.18, 7.125, 15.764], [4.183, 14.579, 15.761], [4.159, 3.942, 15.766], [4.154, 11.361, 15.773], [5.793, 1.884, 15.724], [5.79, 9.313, 15.748], [6.36, 4.093, 17.29], [6.431, 11.501, 17.267], [2.105, 0.293, 17.494], [2.008, 7.692, 17.325], [6.448, 7.025, 17.367], [6.407, 14.392, 17.244], [1.946, 3.343, 17.352], [1.877, 10.552, 17.356], [1.984, 5.562, 19.046], [2.234, 12.926, 18.765], [4.09, 3.94, 18.884], [4.199, 11.158, 18.654], [4.193, -0.147, 19.007], [4.177, 7.365, 18.854], [2.315, 7.44, 19.125], [2.346, 14.745, 19.561], [5.894, 3.692, 19.012], [6.07, 11.149, 19.021], [5.871, 1.833, 18.606], [6.149, 9.272, 18.919], [6.185, 5.523, 19.804], [6.004, 13.004, 19.704], [5.991, -0.0, 18.873], [6.014, 7.405, 19.027], [2.208, 3.695, 19.043], [2.377, 11.128, 18.935], [0.413, 3.351, 19.79], [0.589, 11.134, 19.914], [0.495, 7.523, 20.12], [0.393, 15.075, 19.752], [2.564, 1.89, 19.76], [2.55, 9.34, 19.988], [2.842, 6.945, 20.976], [1.662, 13.487, 20.984], [5.482, 2.862, 20.903], [5.274, 10.839, 20.844], [11.981, 4.227, 22.197], [9.47, 5.271, 22.016], [6.861, 6.333, 21.756], [11.682, 7.378, 22.191], [8.883, 8.448, 21.899], [6.247, 9.477, 22.044], [10.836, 10.51, 21.962], [8.372, 11.738, 21.903], [5.717, 12.709, 21.81], [10.588, 13.789, 22.155], [7.8, 14.924, 21.922], [5.23, 15.953, 22.056], [9.909, 16.915, 21.799], [7.446, 3.138, 21.855], [4.968, 2.609, 24.341], [9.637, 3.682, 24.299], [7.051, 4.757, 24.253], [11.705, 5.815, 24.403], [9.118, 6.856, 24.327], [6.538, 7.92, 24.311], [11.19, 9.014, 24.308], [8.578, 10.063, 24.264], [6.004, 11.114, 24.292], [10.661, 12.14, 24.308], [8.075, 13.237, 24.34], [5.481, 14.29, 24.284], [10.155, 15.363, 24.326], [7.568, 16.445, 24.32], [11.963, 4.213, 26.638], [9.364, 5.275, 26.638], [6.766, 6.337, 26.638], [11.443, 7.399, 26.638], [8.845, 8.46, 26.638], [6.246, 9.522, 26.638], [10.924, 10.584, 26.638], [8.325, 11.646, 26.638], [5.726, 12.707, 26.638], [10.404, 13.769, 26.638], [7.805, 14.831, 26.638], [5.206, 15.893, 26.638], [9.884, 16.954, 26.638], [7.285, 3.152, 26.638], [4.946, 2.621, 28.968], [9.624, 3.682, 28.968], [7.025, 4.744, 28.968], [11.703, 5.806, 28.968], [9.104, 6.868, 28.968], [6.506, 7.93, 28.968], [11.184, 8.991, 28.968], [8.585, 10.053, 28.968], [5.986, 11.115, 28.968], [10.664, 12.176, 28.968], [8.065, 13.238, 28.968], [5.466, 14.3, 28.968], [10.144, 15.362, 28.968], [7.545, 16.424, 28.968]]}, "notes_on_the_results": {"warnings": ["The ceramic itself would cleave for less than the work of adhesion, at 1.28 J/m².", "By PET-MAD's energies of known phases, these two would react, by 0.73 eV an atom. This is their contact before any new phase has grown."]}, "run_times": ["search of a film's placings with PET-MAD (184 atoms): 272 s on 16 vCPUs (AMD EPYC).", "r²SCAN+rVV10 relaxation of a slab, 6 runs (56 to 184 atoms): 60 to 2,232 s each on 16 vCPUs (Intel Xeon).", "r²SCAN+rVV10 levels of a slab (184 atoms): 279 s on 16 vCPUs (Intel Xeon)."]}